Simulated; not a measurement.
{"formula": "Pd3In", "space_group": "I4/mmm", "property": "core-level shift in X-ray photoemission", "of": {"line": "In 3d", "reference": "indium, in space group 139"}, "method": {"name": "r²SCAN without spin–orbit coupling, with a core electron lifted to the Fermi level on one atom in a supercell of 32 atoms, and the valence electrons relaxed (ΔSCF). Our own script subtracts the reference crystal's result", "program": "VASP 6.6.1", "known_error": "In our tests on 43 lines of metals it missed the measured shifts by 0.3 eV on average, and Pd's and Pt's in intermetallics were about 0.6 too high."}, "notes": ["A positive shift is a higher binding energy than the reference's. The initial-state part is from the level's depth in the ground state, and the screening part is positive where the hole is screened less well than in the reference. Satellites, vibrations and surfaces are left out.", "The level's depth is from the crystal's own cell, and the screening part from two runs of the supercell with the same settings, with the hole and without. There the hole's atom is a species of its own, and the others may have softer PAW files.", "The reference was calculated at its measured structure."], "caution": "The crystal's structure or ground state is in some doubt; see the notes after the results.", "structure": {"cell": {"a": 4.122, "c": 7.527}, "sites": [["Pd", "2a", 0, 0, 0], ["Pd", "4d", 0, 0.5, 0.25], ["In", "2b", 0, 0, 0.5]], "relaxed_in": "r²SCAN", "starting_structure": "a calculated one from the Materials Project"}, "values": {"binding_energy_from_the_fermi_level_eV": 443.54, "binding_energy_shift_eV": -0.36, "initial_state_part_eV": -0.55, "screening_part_eV": 0.19, "counted_from": "the Fermi level", "reference_counted_from": "the Fermi level"}, "ground_state": {"method": "r²SCAN", "program": "our DFT code", "energy_above_hull_meV_per_atom": 6, "magnetic_order": "none"}, "notes_on_the_results": {"notes": ["The remaining notes are on the crystal's structure and ground state.", "The crystal lies 6 meV per atom above another structure of this formula, one from the Materials Project in space group I4/mmm too but with its atoms arranged differently."]}, "run_times": {"this_property": ["VASP, r²SCAN ground state with its core levels, 2 runs: 42 s (1 atom, 20×20×20 k-mesh) and 92 s (4 atoms, 3,456 k-points) on 16 vCPUs (AMD EPYC).", "VASP, r²SCAN ΔSCF core-level binding energy from a ground state and a core-hole run, 2 runs (75 k-points): 4.8 min (27 atoms) and 5.8 min (32 atoms) on 16 vCPUs (AMD EPYC).", "Together these used 3.4 vCPU-hours.", "Its runs, timed or not, include those on its reference."]}}